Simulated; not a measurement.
{"formula": "Ca3PbH2", "space_group": "Cmcm", "property": "refractive index and optical absorption", "method": {"name": "r²SCAN with spin–orbit coupling, by independent particles, with the shift that would give HSE06's gap without the coupling, and without excitons, local fields or phonons", "program": "dft"}, "notes": ["Optical spectrum by independent particles, in the DFT code with r²SCAN and spin–orbit coupling, on the structure that r²SCAN relaxed, without excitons, local fields or phonons. Each transition is smeared by 0.1 eV, which limits how well an onset is placed.", "The remaining notes are on the crystal's structure and ground state.", "The ground state's two gaps alone don't show whether spin–orbit coupling has inverted the bands.", "Without spin–orbit coupling, the gap in r²SCAN of a compound of Pb, Bi or Po can be far wider than the real one, as it is in PbTe and Bi₂Te₃.", "With spin–orbit coupling a gap in r²SCAN is usually too narrow, unless the bands are inverted, so it needn't be nearer the real one than the gap without."], "caution": "Some of these results are doubtful; see the notes after them.", "structure": {"cell": {"a": 8.887, "b": 11.415, "c": 5.265}, "sites": [["Ca", "4c", 0, 0.1084, 0.25], ["Ca", "8g", 0.2033, 0.3893, 0.25], ["Pb", "4c", 0, 0.6929, 0.25], ["H", "8e", 0.1515, 0, 0]], "relaxed_in": "r²SCAN", "starting_structure": "a measured one from the Crystallography Open Database"}, "values": {"refractive_index_at_589_nm": null, "onset_of_direct_absorption_at_1_per_μm_eV": null}, "ground_state": {"method": "r²SCAN", "program": "dft", "energy_above_hull_meV_per_atom": 0, "magnetic_order": "none"}, "notes_on_the_results": {"notes": ["Since the unshifted direct gap with the coupling is so narrow, none of the figures in these notes is given as a value.", "Every transition is moved up by 0.14 eV, which without the coupling would make the least direct gap 0.51 eV, as in HSE06. The coupling narrows r²SCAN's least direct gap by 0.22 eV, to 0.15 eV, which the shift makes 0.29 eV. It narrows r²SCAN's band gap by 0.22 eV, and the same change turns the 0.51 eV in HSE06 into 0.29 eV.", "Averaged over polarisations, absorption reaches 1 per μm (10⁴ cm⁻¹) at 0.99 eV, which is 0.70 eV above the band gap of 0.29 eV, and 10 per μm at 1.36 eV. At 589 nm (2.10 eV) it is 44 per μm. Direct absorption that is under 1 per μm, but can still matter in a thick piece, begins at the least direct gap of 0.29 eV.", "Some polarisation reaches 1 per μm at 0.96 eV, and at 1.07 eV all of them do, a spread of 0.10 eV. By axis, it is first reached at 0.98 eV along a, 1.07 eV along b and 0.96 eV along c.", "Up to 7 eV, the mean ε₂ has a peak of 20 at 1.8 eV.", "With the ions held, the mean permittivity is 12.86 in the static limit, for a long-wave index of 3.59 and a birefringence of 0.332. At 589 nm the mean refractive index is 3.19 (2.79 along a, 3.25 along b and 3.59 along c), with a birefringence of 0.808. That photon's energy lies above the direct gap, so the index there is the real part of a complex one, and can change fast with the wavelength. The mean index doesn't rise from 656 nm to 486, where it is 3.75 and 2.90, so it has no Abbe number.", "Sunlight (AM1.5G) offers 69.0 mA/cm² above the band gap of 0.29 eV, of which a film 500 nm thick on a mirror, with no reflection at its front, absorbs 50.1. With only the radiative loss of a perfect absorber with that gap, the film's efficiency would be 2.9%.", "Without the coupling, by the same functional and shift, absorption would reach 1 per μm at 1.15 eV, which is 0.64 eV above its band gap of 0.51 eV; the spread between polarisations would be 0.17 eV; at 589 nm the absorption would be 66 per μm and the index 3.33; the film's efficiency would be 9.5%.", "With the coupling the unshifted direct gap is under 0.15 eV. In this sum one k-point at so narrow a gap stands for its whole cell of the mesh, or is missed, so the absorption near the edge and the permittivity can be out several times over."], "on_the_method": {"known_error": "Our tests don't cover a spectrum that fails its checks."}}, "run_times": {"this_property": ["r²SCAN single point (12 atoms, 48 k-points): 8 s on 4 vCPUs (AMD EPYC).", "HSE06 single point with band energies (12 atoms, 54 k-points, bands at 3 k-points): 27 s on 16 vCPUs (AMD EPYC).", "r²SCAN+SOC single point with band energies (12 atoms, 54 k-points, with a search for the band edges over many further k-points): 16 s on 16 vCPUs (AMD EPYC).", "r²SCAN+SOC ground state and band symmetries (12 atoms, 96 k-points): 36 s on 16 vCPUs (AMD EPYC).", "r²SCAN+SOC single point with independent-particle optics (12 atoms, 90 k-points, 2,430-point k-mesh for the optics, 162 empty bands): 20 min on 32 vCPUs (AMD EPYC).", "r²SCAN single point with independent-particle optics (12 atoms, 90 k-points, 2,430-point k-mesh for the optics, 81 empty bands): 99 s on 16 vCPUs (AMD EPYC).", "r²SCAN single point with independent-particle optics (12 atoms, 120 k-points, 81 empty bands): 5.6 min on 4 vCPUs (AMD EPYC).", "Together these used 12 vCPU-hours."]}}